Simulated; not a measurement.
{"property": "binding energies and charge levels of a defect pair", "host": "silicon", "formula": "Si", "space_group": "Fd-3m", "defect": "C on a site of Si next to an interstitial H", "symbol": "C_Si–H_i", "method": "The defects' values and the gaps are calculated by DFT, and not measured. The main ones are the hybrid HSE06's, with r²SCAN's beside them where those were obtained. The program is the DFT code, a plane-wave PAW code, at 420 eV, with one mean-value k-point in each supercell. In every functional the cell is held at r²SCAN's lattice, and the host's sites and the distances between them are r²SCAN's. At each charge r²SCAN relaxed many starts in the small cell (sites, bonds made or broken, spins and random moves), and the best of those in the main cell. HSE06 then relaxed the best few at the charges that might be stable, with further starts where a carrier might settle on one atom. In the main cell the lowest states' energies add r²SCAN's change from that k-point to a 2×2×2 mesh. Charged cells have Kumagai and Oba's correction (Phys. Rev. B 89, 195205), by our own code, with the static permittivity. Band edges are the perfect crystal's in the same functional, a hybrid's from a coarse mesh plus r²SCAN's change to a fine one, and they aren't shifted to the measured gap. As a check of the size, r²SCAN's lowest structures were relaxed again in the large cell. There is no spin–orbit coupling, dispersion term or vibrational energy. Each run's spin is collinear and fixed. Open shells with no net spin were tried only on dangling bonds in a covalent crystal, or where some moments had turned over by themselves. Holes on separate anions were mostly tried only with parallel spins, so their net spin is undecided.", "known_error": "Against 60 measured levels of pairs, most of them in Si and none a deep one in an oxide, this method's HSE06 missed by 0.09 eV on average and by at most 0.42, so close levels or spins may be in the wrong order, and 14 of the 60 came out metastable or at or beyond a band's edge. Against 18 measured binding energies HSE06 missed by 0.21 eV on average and by at most 0.74, nearly always binding too strongly. Other functionals' values weren't checked against measurements. Levels in wide-gap oxides and nitrides are probably less sure, since they move with the share of exact exchange. The large cell moved about 95% of r²SCAN's levels and bindings by 0.09 eV or less, though it tends to move a layered host's further. Searching 61 defects again, with three times the random moves, found a lower state in HSE06 for 5 of them, by 0.2 to 0.5 eV, and at 7 of 183 stable charges.", "definitions": "The two parts are nearest neighbours of their kinds of site, and an interstitial lies beside its partner or on an atom beside it. A binding energy is the separate parts' energy less the pair's, so it's positive where they attract. At a fixed charge the parts share it in the cheapest way that their counted states allow, which may leave a hole (h⁺) or an electron (e⁻) to the crystal. At a given Fermi level each has its own stable charge, and electrons come and go at that level. A neutral defect is the lowest of its neutral state and its charged ones with their carriers given to the crystal, at the band's edge or self-trapped. Each charge has the lowest sites, shape and spin that were found for it, so a level may join states on unlike sites. Levels are thermodynamic. Stable charges, structures and unlabelled values are HSE06's. A level at or just beyond an edge is of a localised state, and may lie inside the real gap, above all where HSE06's is too narrow. Another functional's values are for the same charges, from its own valence band, and may lie outside its own gap. They're left out where no such state was obtained in it, or its lowest isn't counted. A state isn't counted if a carrier has over 30% of its weight spread on the far half of the atoms, so shallow, hydrogen-like levels are missing, and such a donor or acceptor shows as charged across the gap. Nor is one in which the host breaks down at an extreme charge, by joining its anions with more holes than the parts bring or by further atoms leaving their sites, though most that have a milder charge's shape do count, as do most pairs with v_O at +2. Such states weren't searched in full. A state's energy is its cell's less the perfect cell's, with its electrons exchanged at the valence band's top and no reservoir for its atoms. Its nearest atoms are in Å from its middle. An atom's moment is the spin in its share of the cell, which can be a neighbour's dangling bond's. A small v is a vacancy.", "notes_with_values_in_HSE06_unless_they_name_another_method": [], "band_gap_eV": {"HSE06": 1.14, "r2SCAN": 0.77}, "binding_energies": {"at_fixed_charge": [{"reaction": "C_Si(0) + H_i(+1) → C_Si–H_i(+1)", "binding_eV": {"HSE06": 0.45, "r2SCAN": 0.47, "r2SCAN_in_the_large_cell": 0.45}}, {"reaction": "C_Si(0) + H_i(0) → C_Si–H_i(0)", "binding_eV": {"HSE06": 1.17, "r2SCAN": 1.1, "r2SCAN_in_the_large_cell": 1.06}}, {"reaction": "C_Si(0) + H_i(-1) → C_Si–H_i(-1)", "binding_eV": {"HSE06": 0.7, "r2SCAN": 0.78, "r2SCAN_in_the_large_cell": 0.8}}], "by_fermi_level_in_HSE06": [{"fermi_level": "the valence band's top", "reaction": "C_Si(0) + H_i(+1) → C_Si–H_i(+1)", "binding_eV": {"HSE06": 0.45}}, {"fermi_level": "mid-gap", "reaction": "C_Si(0) + H_i(+1) + e⁻ → C_Si–H_i(0)", "binding_eV": {"HSE06": 0.79}}, {"fermi_level": "the conduction band's bottom", "reaction": "C_Si(0) + H_i(-1) → C_Si–H_i(-1)", "binding_eV": {"HSE06": 0.7}}], "between_neutral_defects_in_HSE06": {"binding_eV": {"HSE06": 1.17}, "with_their_carriers_in_the_crystal": []}}, "stable_charges_in_HSE06": [1, 0, -1], "charge_transition_levels": [{"transition": "(+1/0)", "above_valence_band_eV": {"HSE06": 0.23, "r2SCAN": -0.01, "r2SCAN_in_the_large_cell": -0.01}, "below_conduction_band_in_HSE06_eV": 0.91}, {"transition": "(0/-1)", "above_valence_band_eV": {"HSE06": 1.11, "r2SCAN": 0.82, "r2SCAN_in_the_large_cell": 0.79}, "below_conduction_band_in_HSE06_eV": 0.04}], "parts_alone": {"C_Si": {"stable_charges_in_HSE06": [0], "charge_transition_levels": []}, "H_i": {"stable_charges_in_HSE06": [1, -1], "charge_transition_levels": [{"transition": "(+1/-1)", "above_valence_band_eV": {"HSE06": 0.8, "r2SCAN": 0.56, "r2SCAN_in_the_large_cell": 0.56}, "below_conduction_band_in_HSE06_eV": 0.35}], "levels_of_metastable_charges_between": [{"transition": "(+1/0)", "above_valence_band_eV": {"HSE06": 0.95, "r2SCAN": 0.62, "r2SCAN_in_the_large_cell": 0.59}, "below_conduction_band_in_HSE06_eV": 0.2}, {"transition": "(0/-1)", "above_valence_band_eV": {"HSE06": 0.64, "r2SCAN": 0.5, "r2SCAN_in_the_large_cell": 0.52}, "below_conduction_band_in_HSE06_eV": 0.5}]}}, "states": [{"method": "HSE06, with r²SCAN's change to the finer mesh in its energy", "charge": 1, "stable_for_fermi_levels_eV": [0.0, 0.23], "net_spin_μB": 0, "structure": "One C lies 0.38 Å from a 4-fold site of Si, with 1 H at 1.11 Å and 3 Si at 1.98 Å. One H lies between the sites, with 1 C at 1.11 Å and 4 Si at 2.20 to 2.48 Å. Those two atoms are 1.11 Å apart.", "energy_eV": {"HSE06": 371.431}, "of_which_Kumagai_Oba_correction_eV": 0.078, "nearest_atoms": ["C -0.32 0.32 0.32", "H 0.32 -0.32 -0.32", "Si 1.00 1.37 1.37", "Si -1.37 1.37 -1.00", "Si -1.36 -1.00 1.37", "Si 1.59 -1.59 -1.59"], "next_state_found": {"method": "HSE06, with r²SCAN's change to the finer mesh in its energy", "higher_by_eV": {"HSE06": 0.23}, "net_spin_μB": 0, "structure": "One C lies on a 4-fold site of Si, with 4 Si at 1.94 to 2.02 Å. One H lies between the sites, with 2 Si at 1.60 to 1.62 Å. Those two atoms are 2.78 Å apart. Of the host's other atoms, these have drawn apart: Si–Si from 2.36 to 3.21 Å."}}, {"method": "HSE06, with r²SCAN's change to the finer mesh in its energy", "charge": 0, "stable_for_fermi_levels_eV": [0.23, 1.11], "net_spin_μB": 1, "structure": "One C lies 0.44 Å from a 4-fold site of Si, with 1 H at 1.12 Å and 3 Si at 1.96 to 1.97 Å. One H lies between the sites, with 1 C at 1.12 Å and 4 Si at 2.14 to 2.45 Å. Those two atoms are 1.12 Å apart. Its largest moments, in μB, are 0.45 on Si and 0.14 on H.", "energy_eV": {"HSE06": 371.662}, "of_which_Kumagai_Oba_correction_eV": 0, "nearest_atoms": ["C -0.32 0.32 0.32", "H 0.32 -0.32 -0.32", "Si 1.01 1.34 1.34", "Si -1.34 1.34 -1.01", "Si -1.34 -1.02 1.34", "Si 1.55 -1.56 -1.55"], "next_state_found": {"method": "HSE06", "higher_by_eV": {"HSE06": 0.51}, "net_spin_μB": 1, "structure": "One C lies 0.86 Å from a 4-fold site of Si, with 1 H at 1.11 Å and 3 Si at 1.97 Å. One H lies between the sites, with 1 C at 1.11 Å and 6 Si at 2.28 to 2.55 Å. Those two atoms are 1.11 Å apart. Its largest moments, in μB, are 0.58 on Si."}}, {"method": "HSE06, with r²SCAN's change to the finer mesh in its energy", "charge": -1, "stable_for_fermi_levels_eV": [1.11, 1.14], "net_spin_μB": 0, "structure": "One C lies 0.54 Å from a 4-fold site of Si, with 1 H at 1.13 Å and 3 Si at 1.94 to 1.95 Å. One H lies between the sites, with 1 C at 1.13 Å and 4 Si at 2.05 to 2.42 Å. Those two atoms are 1.13 Å apart.", "energy_eV": {"HSE06": 372.77}, "of_which_Kumagai_Oba_correction_eV": 0.118, "nearest_atoms": ["C -0.33 0.33 0.33", "H 0.33 -0.33 -0.33", "Si -1.31 1.30 -1.04", "Si 1.04 1.30 1.31", "Si -1.30 -1.05 1.30", "Si 1.50 -1.53 -1.50"], "next_state_found": {"method": "HSE06, with r²SCAN's change to the finer mesh in its energy", "higher_by_eV": {"HSE06": 0.15}, "net_spin_μB": 0, "structure": "One C lies 0.97 Å from a 4-fold site of Si, with 1 H at 1.11 Å and 3 Si at 1.95 Å. One H lies between the sites, with 1 C at 1.11 Å and 6 Si at 2.32 to 2.50 Å. Those two atoms are 1.11 Å apart."}}], "search": {"charges_tried": [-3, -2, -1, 0, 1, 2, 3], "r2SCAN_relaxations_in_the_small_cell": 407, "r2SCAN_relaxations_in_the_main_cell": 17, "HSE06_relaxations": 10}, "host_crystal": {"lattice": "relaxed in r²SCAN", "primitive_cell_Å": ["0.0000 2.7221 -2.7221", "-2.7221 -2.7221 0.0000", "0.0000 2.7221 2.7221"], "atoms_Å": ["Si -2.0415 0.6805 -2.0416", "Si -0.6805 2.0416 2.0416"], "static_permittivity_in_r2SCAN_xx_yy_zz": [11.7, 11.7, 11.7], "supercells": {"small": {"atoms": 64, "nearest_image_Å": 10.9}, "main": {"atoms": 216, "nearest_image_Å": 16.3, "matrix": [[-3, -6, -3], [-3, 0, 3], [-3, 0, -3]], "k_point": [0.23, -0.23, -0.25]}, "large": {"atoms": 512, "nearest_image_Å": 21.8}}}, "run_times": ["search of many r²SCAN relaxations, four at a time, in the small cell, 10 runs (64 to 65 atoms): 559 to 951 s each on 16 vCPUs (AMD EPYC).", "r²SCAN relaxation, in the main cell, 18 runs: 70 to 233 s each on 8 vCPUs (AMD EPYC).", "HSE06 band edges, in the primitive cell (2 atoms): 7 s on 32 vCPUs (AMD EPYC).", "r²SCAN band edges, in the primitive cell, 2 runs (2 atoms): 6 to 14 s each on 32 vCPUs (AMD EPYC).", "HSE06 relaxation, in the main cell, 11 runs: 7 to 18 s each on one H100.", "r²SCAN single point, in the main cell on 2×2×2 k-points, 13 runs: 87 to 301 s each on 16 vCPUs (AMD EPYC).", "r²SCAN single point, in the main cell, 6 runs: 51 to 124 s each on 8 vCPUs (AMD EPYC).", "r²SCAN relaxation, in the large cell: 113 s on 32 vCPUs (AMD EPYC).", "r²SCAN relaxation, in the large cell, 3 runs: 9 to 17 s each on one H100."]}